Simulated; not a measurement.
{"formula": "Mg8NiSn2", "space_group": "Immm", "property": "Bader charges", "method": {"name": "r²SCAN, with Bader's analysis of the density", "program": "our DFT code", "known_error": "In our tests on over 100 crystals, our DFT code's and VASP's mean charges of an element differed by 0.01 e in the median, and by about 0.3 e at most, in perchlorates, where our DFT code's match a calculation with all the electrons."}, "notes": ["Sites are numbered by element in the order of the structure's list, and are given only where an element's atoms differ by 0.05 e or more.", "A Bader charge is not an oxidation state: in a salt it's usually smaller, and in an alloy it also counts how the atoms share the space.", "Our own script averages the atoms' charges, and gives any maximum of the density on a bond between two like atoms of a non-metal or metalloid to those atoms.", "Electrons between the atoms, as in an electride, count as an atom's unless the density has a maximum there.", "The values leave out spin–orbit coupling."], "values": {"mean_charges_e": {"Mg": 1.4, "Ni": -5.08, "Sn": -3.08}, "charges_of_unlike_sites_e": {"Mg1": 1.44, "Mg2": 1.34, "Mg3": 1.42}, "mean_basin_volumes_Å3": {"Mg": 8.3, "Ni": 57.3, "Sn": 54.4}}, "structure": {"cell": {"a": 4.852, "b": 6.641, "c": 14.406}, "sites": [["Mg", "4g", 0, 0.2238, 0], ["Mg", "4i", 0, 0, 0.1833], ["Mg", "8l", 0, 0.2477, 0.3711], ["Ni", "2b", 0, 0.5, 0.5], ["Sn", "4j", 0.5, 0, 0.3204]], "relaxed_in": "r²SCAN", "starting_structure": "a calculated one from the Alexandria database"}, "ground_state": {"method": "r²SCAN", "program": "our DFT code", "energy_above_hull_meV_per_atom": 71, "magnetic_order": "none"}, "notes_on_the_results": {"notes": ["The remaining notes are on the crystal's structure and ground state.", "The crystal's relaxation began in space group C2/m with 11 atoms in the primitive cell, and ended within 0.03 Å of the higher symmetry of space group Immm."]}, "run_times": {"this_property": ["Our DFT code, r²SCAN single point with Bader charges (11 atoms, 384 k-points): 25 s on 16 vCPUs (AMD EPYC)."]}}